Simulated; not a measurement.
{"formula": "C6H16I2N2Pt", "space_group": "C2/c", "property": "effective masses", "method": {"name": "r²SCAN+rVV10 without spin–orbit coupling or phonons, as the bare bands' conductivity masses, averaged over each edge's carriers at 300 K", "program": "The DFT code and BoltzTraP2 26.3.1"}, "notes": ["A carrier's mass is the harmonic mean over directions.", "The distance to the next band is the least at one k-point, among the states within 0.1 eV of the edge.", "Spin–orbit coupling on its heavy atoms can change the masses markedly.", "Coordinates of k are in the reciprocal axes of the conventional cell.", "The remaining notes are on the crystal's structure and ground state.", "In a crystal of molecules, the gap in r²SCAN+rVV10 was typically 35 to 45% narrower than by G₀W₀ in our tests.", "With spin–orbit coupling a gap in r²SCAN+rVV10 is usually too narrow, so it needn't be nearer the real one than the gap without."], "caution": "Some of these results are doubtful; see the notes after them.", "structure": {"cell": {"a": 7.873, "b": 14.742, "c": 10.361, "beta": 107.13}, "sites": [["N", "8f", 0.1692, 0.0877, 0.3488], ["H", "8f", 0.0197, 0.173, 0.1071], ["H", "8f", 0.1043, 0.467, 0.6876], ["H", "8f", 0.0948, 0.347, 0.6599], ["H", "8f", 0.1459, 0.2311, 0.34], ["H", "8f", 0.1325, 0.0675, 0.5412], ["H", "8f", 0.1696, 0.4802, 0.4798], ["H", "8f", 0.1851, 0.3609, 0.4608], ["H", "8f", 0.2273, 0.3927, 0.8167], ["Pt", "4e", 0, 0.9814, 0.25], ["C", "8f", 0.0586, 0.1716, 0.3216], ["C", "8f", 0.1794, 0.4039, 0.708], ["C", "8f", 0.241, 0.0777, 0.4972], ["I", "8f", 0.2188, 0.1456, 0.874]], "relaxed_in": "r²SCAN+rVV10", "starting_structure": "a measured one from the Crystallography Open Database"}, "values": {"electron_mass_mₑ": 1.4, "electron_masses_by_direction_mₑ": {"at 13° from [101]": 0.84, "along b": 1.2, "at 3° from [10−1]": 11}, "electron_density_of_states_mass_mₑ": 2.1, "effective_density_of_conduction_states_at_300_K_per_cm3": 7.8e+19, "conduction_bottom_at": "Γ", "distance_to_the_next_conduction_band_eV": 0.33, "hole_mass_mₑ": 6.8, "hole_masses_by_direction_mₑ": {"at 3° from [101]": 4.0, "along b": 9.4, "at 13° from [10−1]": 11}, "hole_density_of_states_mass_mₑ": 7.4, "effective_density_of_valence_states_at_300_K_per_cm3": 5.1e+20, "valence_top_at": "near k = (0.34, 1, −0.31)", "distance_to_the_next_valence_band_eV": 0.0}, "ground_state": {"method": "r²SCAN+rVV10", "program": "dft", "energy_above_hull_meV_per_atom": 143, "magnetic_order": "none"}, "notes_on_the_results": {"on_the_method": {"known_error": "We have no test on crystals of molecules or on bands as narrow as its holes', whose masses depend strongly on the functional, and whose real carriers often hop as small polarons."}}, "run_times": {"this_property": ["r²SCAN+rVV10 single point with band energies, 7 runs (54 atoms, 18 k-points): from 11 s (bands at 1 k-point) to 78 s (bands at 320 k-points) on 16 vCPUs (Intel Xeon), summing to 5.5 min.", "BoltzTraP2, band interpolation and Boltzmann transport (54 atoms, 10 bands, 505 irreducible k-points): 17 s on 4 vCPUs (AMD EPYC).", "Together these used 89 vCPU-minutes."]}}